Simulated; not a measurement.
{"formula": "Pd5Cu2Au4", "space_group": "C2/m", "property": "electric field gradients and quadrupole couplings", "method": {"name": "r²SCAN", "program": "our DFT code", "known_error": "These runs use's own PAW data, which differ from the ground state's."}, "notes": ["The gradients are for atoms at rest. Vzz is the tensor's principal value of largest size. A coupling is the size of eQVzz/h, for the isotope's tabulated quadrupole moment Q (Stone, IAEA, INDC(NDS)-0833, 2021). A site's number counts its element's sites in the structure's order.", "Spin–orbit coupling is left out, which can move the gradients at and beside Au. In our tests it moved some heavy elements' by next to nothing, and Bi's in Bi₂Se₃ by over half."], "caution": "Some of these results are doubtful; see the notes after them.", "structure": {"cell": {"a": 14.285, "b": 3.918, "c": 6.213, "beta": 104.49}, "sites": [["Pd", "2a", 0, 0, 0], ["Pd", "4i", 0.2724, 0, 0.371], ["Pd", "4i", 0.365, 0, 0.8092], ["Cu", "4i", 0.0925, 0, 0.4494], ["Au", "4i", 0.1813, 0, 0.9041], ["Au", "4i", 0.4562, 0, 0.2802]], "relaxed_in": "r²SCAN", "starting_structure": "a calculated one from the Alexandria database"}, "values": {"sites": {"Pd1": {"Vzz_1e21_V_per_m2": -1.4, "asymmetry": 0.82, "isotope": "105Pd", "quadrupole_coupling_size_MHz": 22.3, "highest_NQR_line_MHz": 6.08}, "Pd2": {"Vzz_1e21_V_per_m2": -1.88, "asymmetry": 0.49, "isotope": "105Pd", "quadrupole_coupling_size_MHz": 30.0, "highest_NQR_line_MHz": 8.63}, "Pd3": {"Vzz_1e21_V_per_m2": -1.1, "asymmetry": 0.68, "isotope": "105Pd", "quadrupole_coupling_size_MHz": 17.5, "highest_NQR_line_MHz": 4.89}, "Cu": {"Vzz_1e21_V_per_m2": -0.63, "asymmetry": 0.84, "isotope": "63Cu", "quadrupole_coupling_size_MHz": 3.33, "highest_NQR_line_MHz": 1.85}, "Au1": {"Vzz_1e21_V_per_m2": 2.06, "asymmetry": 0.29, "Vzz_axis": "at 69° to its shortest bond (to Pd)", "isotope": "197Au", "quadrupole_coupling_size_MHz": 27.2, "highest_NQR_line_MHz": 13.8}, "Au2": {"Vzz_1e21_V_per_m2": 4.79, "asymmetry": 0.13, "Vzz_axis": "along b", "isotope": "197Au", "quadrupole_coupling_size_MHz": 63.3, "highest_NQR_line_MHz": 31.7}}}, "ground_state": {"method": "r²SCAN", "program": "our DFT code", "energy_above_hull_meV_per_atom": 33, "magnetic_order": "none"}, "notes_on_the_results": {"notes": ["At Au1, a coarser mesh of k-points changes the gradient by 6%.", "By Löwdin's projections in our DFT code, Au1's d orbitals hold 9.74 electrons, and dxy + dx²−y² − (dxz + dyz)/2 − dz² is 0.00, with z along the axis of Vzz; Au2's d orbitals hold 9.74 electrons, and dxy + dx²−y² − (dxz + dyz)/2 − dz² is −0.01, with z along the axis of Vzz. These counts move charge from anions to cations, so they compare only between sites with like neighbours, and to about 0.03 electron. A positive imbalance makes Vzz more positive, but uneven p orbitals, which aren't counted, often outweigh it.", "The gradient at Pd1, Pd2 and Pd3 is what is left of large parts that cancel. In our repeats of gradients over 0.3 × 10²¹ V/m² that passed our other checks, our DFT code's and VASP's sizes differed by over a quarter at 3 of 36 sites of Pd.", "The gradient at Au1 and Au2 is less sure than the known error says. Those of linear gold(I) were 11 to 38% too small, and those of square-planar gold(III) up to 1.9 mm/s off, most of all where the measured one is near zero.", "At Pd1, Pd2, Pd3 and Cu, a coarser mesh of k-points may change the gradient by up to a quarter, or by 0.04 × 10²¹ V/m² where it is small.", "Where the asymmetry is near 1, Vzz's sign and axis say little."]}, "run_times": {"this_property": ["Our DFT code, r²SCAN single point with electric field gradients (11 atoms, 1,250 k-points): 47 s on 16 vCPUs (Intel Xeon).", "Our DFT code, r²SCAN single point with electric field gradients on a coarser k-mesh as a check (11 atoms, 600 k-points): 89 s on 4 vCPUs (Intel Xeon).", "Our DFT code, r²SCAN single point (11 atoms, 600 k-points): 37 s on 16 vCPUs (AMD EPYC).", "Together these used 28 vCPU-minutes."]}}